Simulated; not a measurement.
{"material": "amorphous P₂Zr₂O₉ on 4H-SiC", "family": "amorphous insulators on GaN and silicon carbide", "design": {"channel": "4H-SiC", "host": "P", "guest": "Zr", "share": 0.5, "nitrogen": 0}, "what": "one periodic stack of amorphous P₂Zr₂O₉ and 4H-SiC(0001), with two interfaces", "formula": "Zr16C120H24O84P16Si120", "method": "Quenched from the melt with the learned potential PET-MAD, and partly relaxed in r²SCAN with the channel's inner planes held. The barriers use this stack's line-up, HSE06 edges for the channel, and dielectric-dependent PBE0 edges for the vibrating glass. The channel is two mirrored halves, whose backs are capped with hydrogen and face each other across a gap.", "check_against_measurements": {"summary": "Barriers for holes were compared with 18 photoemission values from three groups, mostly of simple oxides on GaN. A change of insulator within one group's values was 0.63 eV off, against 1.03 eV for predicting no change, but among the metal oxides alone it was hardly better than predicting no change. Barriers for electrons failed the same check (1.6 eV off, no better than no change), and oxynitrides, the interface's own dipole and the other properties are unchecked.", "properties": {"barrier for holes": {"bar": "missed, with an error in a change of 0.63 eV, where 0.5 was allowed and predicting no change gives 1.03", "least_change_taken_as_resolved": "0.65 eV"}}, "failed": {"barrier for electrons": "an error in a change of 1.63 eV, against a bar of 0.50 and 1.60 for predicting no change"}}, "known_limit": "Against 12 measured cases on GaN and SiC, ten of this method's conduction edges were within about 0.8 eV, as often high as low. MgO's was about 3 eV too low, and that of an oxide of Al and Ti 1.5 eV too high. So a change in the barrier for electrons between insulators was no better than predicting none.", "caveats": ["By our own rule, a cell is partly crystallised if its cations' strongest Bragg peak is over half a perfect crystal's. Glassy ones have 0.15 to 0.4 of it, and some lie between.", "The hybrid's gaps of these glasses can miss those of real films by about 2 eV either way. Silica's is 9.9 eV against a measured 8.9 (Afanas'ev and Stesmans, 2000), and MgO's barriers on GaN are 2.3 eV for holes and 0.1 for electrons, against a measured 1.2 and 2.8 (Supardan and colleagues, 2019)."], "quench_ps": 13.8, "partly_crystallised": false, "strongest_bragg_peak_of_the_cations": 0.326, "barriers_ev": {"electrons": 1.742, "holes": 2.735}, "r2scan_gap_at_one_k_point_ev": 2.887, "largest_force_left_ev_angstrom": 0.099, "structure_from_learned_potential": {"lattice_angstrom": [[9.228, 5.328, 0.0], [-9.228, 5.328, 0.0], [0.0, 0.0, 47.059]], "sites_fractional": [["Si", 0.0015, 0.5008, 0.5836], ["Si", 0.1615, 0.8331, 0.5807], ["Si", 0.9961, 0.996, 0.5812], ["Si", 0.168, 0.3406, 0.5842], ["Si", 0.3331, 0.6731, 0.5818], ["Si", 0.333, 0.1681, 0.5817], ["Si", 0.5033, 0.5112, 0.5844], ["Si", 0.6665, 0.8381, 0.5799], ["Si", 0.4988, 0.0019, 0.5813], ["Si", 0.662, 0.3302, 0.5828], ["Si", 0.8352, 0.67, 0.581], ["Si", 0.8333, 0.1649, 0.5837], ["C", 0.1639, 0.6683, 0.5683], ["C", 0.3314, 0.0008, 0.5687], ["C", 0.1655, 0.168, 0.5709], ["C", 0.3364, 0.505, 0.5695], ["C", 0.4989, 0.8379, 0.5679], ["C", 0.4994, 0.3387, 0.5703], ["C", 0.6679, 0.6691, 0.5688], ["C", 0.8355, 0.0029, 0.5679], ["C", 0.6666, 0.1678, 0.5693], ["C", 0.8302, 0.498, 0.5707], ["C", 0.9985, 0.8339, 0.5668], ["C", 0.9986, 0.3332, 0.5696], ["Si", 0.166, 0.6665, 0.5287], ["Si", 0.3329, 0.9997, 0.5285], ["Si", 0.1663, 0.1672, 0.5294], ["Si", 0.3341, 0.5008, 0.5294], ["Si", 0.4994, 0.8343, 0.5283], ["Si", 0.4999, 0.335, 0.5293], ["Si", 0.6664, 0.6664, 0.5287], ["Si", 0.8342, 0.001, 0.5284], ["Si", 0.6672, 0.167, 0.529], ["Si", 0.8327, 0.499, 0.5294], ["Si", 0.9995, 0.8333, 0.5278], ["Si", 0.9998, 0.3333, 0.5296], ["C", 0.1667, 0.5, 0.5156], ["C", 0.3333, 0.8333, 0.5156], ["C", 0.1667, 1.0, 0.5156], ["C", 0.3333, 0.3333, 0.5156], ["C", 0.5, 0.6667, 0.5156], ["C", 0.5, 0.1667, 0.5156], ["C", 0.6667, 0.5, 0.5156], ["C", 0.8333, 0.8333, 0.5156], ["C", 0.6667, 1.0, 0.5156], ["C", 0.8333, 0.3333, 0.5156], ["C", 0.0, 0.6667, 0.5156], ["C", 0.0, 0.1667, 0.5156], ["Si", 0.1667, 0.5, 0.4753], ["Si", 0.3333, 0.8333, 0.4753], ["Si", 0.1667, 1.0, 0.4753], ["Si", 0.3333, 0.3333, 0.4753], ["Si", 0.5, 0.6667, 0.4753], ["Si", 0.5, 0.1667, 0.4753], ["Si", 0.6667, 0.5, 0.4753], ["Si", 0.8333, 0.8333, 0.4753], ["Si", 0.6667, 1.0, 0.4753], ["Si", 0.8333, 0.3333, 0.4753], ["Si", 0.0, 0.6667, 0.4753], ["Si", 0.0, 0.1667, 0.4753], ["C", 0.1667, 0.6667, 0.4619], ["C", 0.3333, 0.0, 0.4619], ["C", 0.1667, 0.1667, 0.4619], ["C", 0.3333, 0.5, 0.4619], ["C", 0.5, 0.8333, 0.4619], ["C", 0.5, 0.3333, 0.4619], ["C", 0.6667, 0.6667, 0.4619], ["C", 0.8333, 0.0, 0.4619], ["C", 0.6667, 0.1667, 0.4619], ["C", 0.8333, 0.5, 0.4619], ["C", 0.0, 0.8333, 0.4619], ["C", 0.0, 0.3333, 0.4619], ["Si", 0.1667, 0.6667, 0.4218], ["Si", 0.3333, 0.0, 0.4218], ["Si", 0.1667, 0.1667, 0.4218], ["Si", 0.3333, 0.5, 0.4218], ["Si", 0.5, 0.8333, 0.4218], ["Si", 0.5, 0.3333, 0.4218], ["Si", 0.6667, 0.6667, 0.4218], ["Si", 0.8333, 0.0, 0.4218], ["Si", 0.6667, 0.1667, 0.4218], ["Si", 0.8333, 0.5, 0.4218], ["Si", 0.0, 0.8333, 0.4218], ["Si", 0.0, 0.3333, 0.4218], ["C", 1.0, 0.5, 0.4086], ["C", 0.1667, 0.8333, 0.4086], ["C", 0.0, 0.0, 0.4086], ["C", 0.1667, 0.3333, 0.4086], ["C", 0.3333, 0.6667, 0.4086], ["C", 0.3333, 0.1667, 0.4086], ["C", 0.5, 0.5, 0.4086], ["C", 0.6667, 0.8333, 0.4086], ["C", 0.5, 1.0, 0.4086], ["C", 0.6667, 0.3333, 0.4086], ["C", 0.8333, 0.6667, 0.4086], ["C", 0.8333, 0.1667, 0.4086], ["Si", 1.0, 0.5, 0.3683], ["Si", 0.1667, 0.8333, 0.3683], ["Si", 0.0, 0.0, 0.3683], ["Si", 0.1667, 0.3333, 0.3683], ["Si", 0.3333, 0.6667, 0.3683], ["Si", 0.3333, 0.1667, 0.3683], ["Si", 0.5, 0.5, 0.3683], ["Si", 0.6667, 0.8333, 0.3683], ["Si", 0.5, 1.0, 0.3683], ["Si", 0.6667, 0.3333, 0.3683], ["Si", 0.8333, 0.6667, 0.3683], ["Si", 0.8333, 0.1667, 0.3683], ["C", 0.1667, 0.6667, 0.3549], ["C", 0.3333, 0.0, 0.3549], ["C", 0.1667, 0.1667, 0.3549], ["C", 0.3333, 0.5, 0.3549], ["C", 0.5, 0.8333, 0.3549], ["C", 0.5, 0.3333, 0.3549], ["C", 0.6667, 0.6667, 0.3549], ["C", 0.8333, 0.0, 0.3549], ["C", 0.6667, 0.1667, 0.3549], ["C", 0.8333, 0.5, 0.3549], ["C", 0.0, 0.8333, 0.3549], ["C", 0.0, 0.3333, 0.3549], ["H", 0.1667, 0.6667, 0.3322], ["H", 0.3333, 0.0, 0.3322], ["H", 0.1667, 0.1667, 0.3322], ["H", 0.3333, 0.5, 0.3322], ["H", 0.5, 0.8333, 0.3322], ["H", 0.5, 0.3333, 0.3322], ["H", 0.6667, 0.6667, 0.3322], ["H", 0.8333, 0.0, 0.3322], ["H", 0.6667, 0.1667, 0.3322], ["H", 0.8333, 0.5, 0.3322], ["H", 0.0, 0.8333, 0.3322], ["H", 0.0, 0.3333, 0.3322], ["Si", 0.0042, 0.502, 0.002], ["Si", 0.1667, 0.8359, 0.9993], ["Si", 0.0058, 0.0049, 0.9974], ["Si", 0.1686, 0.3351, 0.0029], ["Si", 0.3351, 0.671, 0.9999], ["Si", 0.3348, 0.1692, 0.9993], ["Si", 0.5006, 0.5053, 0.9999], ["Si", 0.6658, 0.8357, 0.0005], ["Si", 0.5003, 0.0013, 0.0003], ["Si", 0.6676, 0.3384, 0.9992], ["Si", 0.831, 0.6718, 0.9987], ["Si", 0.8381, 0.1714, 0.0013], ["C", 0.1674, 0.6697, 0.0136], ["C", 0.3337, 0.002, 0.0134], ["C", 0.1686, 0.1686, 0.0137], ["C", 0.3336, 0.5032, 0.0136], ["C", 0.5009, 0.8362, 0.0141], ["C", 0.5019, 0.3368, 0.0127], ["C", 0.6671, 0.6698, 0.0142], ["C", 0.8367, 0.0034, 0.0122], ["C", 0.6692, 0.171, 0.0122], ["C", 0.8354, 0.504, 0.012], ["C", 0.0001, 0.8361, 0.0121], ["C", 0.0015, 0.3354, 0.0155], ["Si", 0.167, 0.6676, 0.0536], ["Si", 0.333, 0.0001, 0.0532], ["Si", 0.1668, 0.1663, 0.0535], ["Si", 0.3338, 0.5009, 0.0537], ["Si", 0.4999, 0.8335, 0.0536], ["Si", 0.5004, 0.3338, 0.0531], ["Si", 0.6668, 0.6673, 0.0535], ["Si", 0.8344, 0.0004, 0.053], ["Si", 0.6668, 0.1675, 0.0532], ["Si", 0.8333, 0.501, 0.0531], ["Si", 0.9999, 0.8341, 0.0527], ["Si", 0.0002, 0.3335, 0.0547], ["C", 0.1667, 0.5, 0.0668], ["C", 0.3333, 0.8333, 0.0668], ["C", 0.1667, 1.0, 0.0668], ["C", 0.3333, 0.3333, 0.0668], ["C", 0.5, 0.6667, 0.0668], ["C", 0.5, 0.1667, 0.0668], ["C", 0.6667, 0.5, 0.0668], ["C", 0.8333, 0.8333, 0.0668], ["C", 0.6667, 1.0, 0.0668], ["C", 0.8333, 0.3333, 0.0668], ["C", 0.0, 0.6667, 0.0668], ["C", 0.0, 0.1667, 0.0668], ["Si", 0.1667, 0.5, 0.107], ["Si", 0.3333, 0.8333, 0.107], ["Si", 0.1667, 1.0, 0.107], ["Si", 0.3333, 0.3333, 0.107], ["Si", 0.5, 0.6667, 0.107], ["Si", 0.5, 0.1667, 0.107], ["Si", 0.6667, 0.5, 0.107], ["Si", 0.8333, 0.8333, 0.107], ["Si", 0.6667, 1.0, 0.107], ["Si", 0.8333, 0.3333, 0.107], ["Si", 0.0, 0.6667, 0.107], ["Si", 0.0, 0.1667, 0.107], ["C", 0.1667, 0.6667, 0.1204], ["C", 0.3333, 0.0, 0.1204], ["C", 0.1667, 0.1667, 0.1204], ["C", 0.3333, 0.5, 0.1204], ["C", 0.5, 0.8333, 0.1204], ["C", 0.5, 0.3333, 0.1204], ["C", 0.6667, 0.6667, 0.1204], ["C", 0.8333, 0.0, 0.1204], ["C", 0.6667, 0.1667, 0.1204], ["C", 0.8333, 0.5, 0.1204], ["C", 0.0, 0.8333, 0.1204], ["C", 0.0, 0.3333, 0.1204], ["Si", 0.1667, 0.6667, 0.1605], ["Si", 0.3333, 0.0, 0.1605], ["Si", 0.1667, 0.1667, 0.1605], ["Si", 0.3333, 0.5, 0.1605], ["Si", 0.5, 0.8333, 0.1605], ["Si", 0.5, 0.3333, 0.1605], ["Si", 0.6667, 0.6667, 0.1605], ["Si", 0.8333, 0.0, 0.1605], ["Si", 0.6667, 0.1667, 0.1605], ["Si", 0.8333, 0.5, 0.1605], ["Si", 0.0, 0.8333, 0.1605], ["Si", 0.0, 0.3333, 0.1605], ["C", 1.0, 0.5, 0.1738], ["C", 0.1667, 0.8333, 0.1738], ["C", 0.0, 0.0, 0.1738], ["C", 0.1667, 0.3333, 0.1738], ["C", 0.3333, 0.6667, 0.1738], ["C", 0.3333, 0.1667, 0.1738], ["C", 0.5, 0.5, 0.1738], ["C", 0.6667, 0.8333, 0.1738], ["C", 0.5, 1.0, 0.1738], ["C", 0.6667, 0.3333, 0.1738], ["C", 0.8333, 0.6667, 0.1738], ["C", 0.8333, 0.1667, 0.1738], ["Si", 1.0, 0.5, 0.214], ["Si", 0.1667, 0.8333, 0.214], ["Si", 0.0, 0.0, 0.214], ["Si", 0.1667, 0.3333, 0.214], ["Si", 0.3333, 0.6667, 0.214], ["Si", 0.3333, 0.1667, 0.214], ["Si", 0.5, 0.5, 0.214], ["Si", 0.6667, 0.8333, 0.214], ["Si", 0.5, 1.0, 0.214], ["Si", 0.6667, 0.3333, 0.214], ["Si", 0.8333, 0.6667, 0.214], ["Si", 0.8333, 0.1667, 0.214], ["C", 0.1667, 0.6667, 0.2274], ["C", 0.3333, 0.0, 0.2274], ["C", 0.1667, 0.1667, 0.2274], ["C", 0.3333, 0.5, 0.2274], ["C", 0.5, 0.8333, 0.2274], ["C", 0.5, 0.3333, 0.2274], ["C", 0.6667, 0.6667, 0.2274], ["C", 0.8333, 0.0, 0.2274], ["C", 0.6667, 0.1667, 0.2274], ["C", 0.8333, 0.5, 0.2274], ["C", 0.0, 0.8333, 0.2274], ["C", 0.0, 0.3333, 0.2274], ["H", 0.1667, 0.6667, 0.2502], ["H", 0.3333, 0.0, 0.2502], ["H", 0.1667, 0.1667, 0.2502], ["H", 0.3333, 0.5, 0.2502], ["H", 0.5, 0.8333, 0.2502], ["H", 0.5, 0.3333, 0.2502], ["H", 0.6667, 0.6667, 0.2502], ["H", 0.8333, 0.0, 0.2502], ["H", 0.6667, 0.1667, 0.2502], ["H", 0.8333, 0.5, 0.2502], ["H", 0.0, 0.8333, 0.2502], ["H", 0.0, 0.3333, 0.2502], ["O", 0.6237, 0.7657, 0.7591], ["Zr", 0.7313, 0.6572, 0.8385], ["O", 0.8129, 0.9401, 0.7911], ["O", 0.3548, 0.1629, 0.6171], ["Zr", 0.4785, 0.0759, 0.8846], ["O", 0.0153, 0.4766, 0.9666], ["O", 0.5015, 0.5213, 0.966], ["P", 0.0404, 0.6761, 0.8437], ["O", 0.9925, 0.8249, 0.6611], ["O", 0.5615, 0.4846, 0.67], ["O", 0.3372, 0.8576, 0.81], ["O", 0.5399, 0.8405, 0.7125], ["P", 0.8812, 0.9261, 0.8881], ["O", 0.466, 0.6156, 0.9077], ["Zr", 0.4253, 0.661, 0.7375], ["O", 0.2925, 0.0744, 0.8115], ["O", 0.3891, 0.5718, 0.6597], ["Zr", 0.1877, 0.0784, 0.9323], ["O", 0.1311, 0.611, 0.8341], ["O", 0.1788, 0.3627, 0.6177], ["O", 0.5771, 0.7569, 0.8138], ["O", 0.0261, 0.0178, 0.9633], ["Zr", 0.9286, 0.0808, 0.7603], ["Zr", 0.0188, 0.5185, 0.9012], ["O", 0.497, 0.9958, 0.9658], ["O", 0.0293, 0.9705, 0.9002], ["O", 0.2454, 0.6469, 0.9081], ["P", 0.2758, 0.9453, 0.8255], ["O", 0.6269, 0.296, 0.6187], ["O", 0.1117, 0.23, 0.7816], ["O", 0.3435, 0.6405, 0.7751], ["P", 0.6865, 0.3689, 0.9312], ["O", 0.9384, 0.0792, 0.6679], ["O", 0.5577, 0.5277, 0.857], ["O", 0.2595, 0.4402, 0.8176], ["O", 0.4716, 0.1463, 0.6616], ["Zr", 0.1838, 0.5288, 0.6425], ["O", 0.8795, 0.5902, 0.8354], ["O", 0.8456, 0.4778, 0.9245], ["O", 0.0934, 0.2143, 0.7243], ["O", 0.8533, 0.451, 0.7704], ["P", 0.0137, 0.3373, 0.9549], ["O", 0.6314, 0.0879, 0.8594], ["O", 0.4662, 0.5121, 0.7181], ["O", 0.8666, 0.0583, 0.8805], ["O", 0.8589, 0.3507, 0.7082], ["O", 0.659, 0.744, 0.6595], ["P", 0.1498, 0.1013, 0.7234], ["P", 0.4874, 0.158, 0.6302], ["O", 0.2846, 0.8854, 0.705], ["P", 0.1152, 0.3247, 0.8065], ["O", 0.9282, 0.3802, 0.8724], ["P", 0.8748, 0.3407, 0.7876], ["Zr", 0.6549, 0.6798, 0.9414], ["O", 0.8197, 0.1392, 0.6178], ["O", 0.5301, 0.5365, 0.6201], ["O", 0.3917, 0.6872, 0.8622], ["O", 0.0221, 0.9752, 0.7393], ["Zr", 0.3937, 0.1047, 0.7048], ["O", 0.6699, 0.3462, 0.9638], ["P", 0.6387, 0.0032, 0.7106], ["P", 0.3999, 0.7023, 0.8941], ["O", 0.1003, 0.3937, 0.6752], ["Zr", 0.8594, 0.5025, 0.7277], ["O", 0.1358, 0.8408, 0.6157], ["P", 0.5346, 0.5972, 0.6512], ["P", 0.6827, 0.7834, 0.7888], ["O", 0.9823, 0.9609, 0.6165], ["Zr", 0.3406, 0.672, 0.8168], ["O", 0.7379, 0.6777, 0.7949], ["O", 0.1463, 0.3332, 0.9673], ["O", 0.8614, 0.6914, 0.616], ["O", 0.3222, 0.9529, 0.8568], ["O", 0.661, 0.8313, 0.9659], ["O", 0.5642, 0.0827, 0.7222], ["O", 0.6614, 0.8452, 0.6132], ["O", 0.8708, 0.2038, 0.9657], ["O", 0.2505, 0.6411, 0.7175], ["O", 0.329, 0.1685, 0.9652], ["Zr", 0.9572, 0.2314, 0.6935], ["O", 0.6803, 0.0483, 0.679], ["O", 0.174, 0.8354, 0.9645], ["O", 0.013, 0.2243, 0.829], ["O", 0.7641, 0.8207, 0.9086], ["O", 0.3128, 0.9932, 0.917], ["O", 0.264, 0.2629, 0.911], ["O", 0.4921, 0.0248, 0.6171], ["O", 0.7869, 0.0484, 0.7252], ["O", 0.1895, 0.0831, 0.6931], ["O", 0.0404, 0.6744, 0.7156], ["Zr", 0.4438, 0.3964, 0.8909], ["O", 0.7966, 0.2911, 0.8154], ["O", 0.8445, 0.2135, 0.7682], ["O", 0.1, 0.8269, 0.8287], ["O", 0.4785, 0.8623, 0.9047], ["O", 0.0436, 0.688, 0.8763], ["O", 0.81, 0.6707, 0.9643], ["O", 0.6318, 0.226, 0.9166], ["O", 0.0159, 0.5077, 0.6175], ["O", 0.0453, 0.417, 0.7931], ["O", 0.6071, 0.4518, 0.9211], ["P", 0.9953, 0.8278, 0.6303], ["O", 0.1726, 0.683, 0.6698], ["Zr", 0.3437, 0.8487, 0.9419], ["Zr", 0.8361, 0.193, 0.8534], ["Zr", 0.7614, 0.9731, 0.6465], ["O", 0.3325, 0.6846, 0.9658], ["O", 0.8528, 0.8392, 0.8596], ["O", 0.2935, 0.1461, 0.7389], ["O", 0.543, 0.3257, 0.7095], ["P", 0.1879, 0.7218, 0.7007], ["O", 0.728, 0.5792, 0.7133], ["P", 0.5727, 0.4775, 0.7035], ["O", 0.3312, 0.6861, 0.6154], ["O", 0.4681, 0.2476, 0.8742], ["O", 0.0236, 0.3463, 0.9234]]}, "structure_after_r2scan": {"lattice_angstrom": [[9.228, 5.328, 0.0], [-9.228, 5.328, 0.0], [0.0, 0.0, 47.059]], "sites_fractional": [["Si", 0.0017, 0.4977, 0.5841], ["Si", 0.1618, 0.8315, 0.5807], ["Si", 0.9945, 0.9934, 0.5811], ["Si", 0.1679, 0.3375, 0.5841], ["Si", 0.3327, 0.6705, 0.5817], ["Si", 0.3328, 0.1655, 0.5817], ["Si", 0.5033, 0.5062, 0.5835], ["Si", 0.6637, 0.8337, 0.5799], ["Si", 0.4983, 0.9989, 0.5807], ["Si", 0.662, 0.3273, 0.5826], ["Si", 0.835, 0.667, 0.581], ["Si", 0.8317, 0.1603, 0.584], ["C", 0.1633, 0.6662, 0.5686], ["C", 0.3308, 0.9986, 0.5685], ["C", 0.1649, 0.1653, 0.5712], ["C", 0.336, 0.5023, 0.5695], ["C", 0.4977, 0.8349, 0.5677], ["C", 0.499, 0.3352, 0.5699], ["C", 0.668, 0.6665, 0.5687], ["C", 0.8336, 0.9989, 0.568], ["C", 0.6668, 0.1654, 0.5692], ["C", 0.8306, 0.4956, 0.571], ["C", 0.9983, 0.8319, 0.5669], ["C", 0.998, 0.3301, 0.57], ["Si", 0.1657, 0.6662, 0.5289], ["Si", 0.3326, 0.9992, 0.5285], ["Si", 0.1662, 0.1666, 0.5295], ["Si", 0.334, 0.5004, 0.5293], ["Si", 0.4992, 0.8338, 0.5282], ["Si", 0.4998, 0.3342, 0.5292], ["Si", 0.6667, 0.6662, 0.5287], ["Si", 0.8339, 0.0004, 0.5285], ["Si", 0.6675, 0.1667, 0.529], ["Si", 0.8327, 0.4984, 0.5295], ["Si", 0.9994, 0.833, 0.5278], ["Si", 0.9995, 0.3326, 0.5297], ["C", 0.1667, 0.5, 0.5156], ["C", 0.3333, 0.8333, 0.5156], ["C", 0.1667, 1.0, 0.5156], ["C", 0.3333, 0.3333, 0.5156], ["C", 0.5, 0.6667, 0.5156], ["C", 0.5, 0.1667, 0.5156], ["C", 0.6667, 0.5, 0.5156], ["C", 0.8333, 0.8333, 0.5156], ["C", 0.6667, 1.0, 0.5156], ["C", 0.8333, 0.3333, 0.5156], ["C", 0.0, 0.6667, 0.5156], ["C", 0.0, 0.1667, 0.5156], ["Si", 0.1667, 0.5, 0.4753], ["Si", 0.3333, 0.8333, 0.4753], ["Si", 0.1667, 1.0, 0.4753], ["Si", 0.3333, 0.3333, 0.4753], ["Si", 0.5, 0.6667, 0.4753], ["Si", 0.5, 0.1667, 0.4753], ["Si", 0.6667, 0.5, 0.4753], ["Si", 0.8333, 0.8333, 0.4753], ["Si", 0.6667, 1.0, 0.4753], ["Si", 0.8333, 0.3333, 0.4753], ["Si", 0.0, 0.6667, 0.4753], ["Si", 0.0, 0.1667, 0.4753], ["C", 0.1667, 0.6667, 0.4619], ["C", 0.3333, 0.0, 0.4619], ["C", 0.1667, 0.1667, 0.4619], ["C", 0.3333, 0.5, 0.4619], ["C", 0.5, 0.8333, 0.4619], ["C", 0.5, 0.3333, 0.4619], ["C", 0.6667, 0.6667, 0.4619], ["C", 0.8333, 0.0, 0.4619], ["C", 0.6667, 0.1667, 0.4619], ["C", 0.8333, 0.5, 0.4619], ["C", 0.0, 0.8333, 0.4619], ["C", 0.0, 0.3333, 0.4619], ["Si", 0.1667, 0.6667, 0.4218], ["Si", 0.3333, 0.0, 0.4218], ["Si", 0.1667, 0.1667, 0.4218], ["Si", 0.3333, 0.5, 0.4218], ["Si", 0.5, 0.8333, 0.4218], ["Si", 0.5, 0.3333, 0.4218], ["Si", 0.6667, 0.6667, 0.4218], ["Si", 0.8333, 0.0, 0.4218], ["Si", 0.6667, 0.1667, 0.4218], ["Si", 0.8333, 0.5, 0.4218], ["Si", 0.0, 0.8333, 0.4218], ["Si", 0.0, 0.3333, 0.4218], ["C", 1.0, 0.5, 0.4086], ["C", 0.1667, 0.8333, 0.4086], ["C", 0.0, 0.0, 0.4086], ["C", 0.1667, 0.3333, 0.4086], ["C", 0.3333, 0.6667, 0.4086], ["C", 0.3333, 0.1667, 0.4086], ["C", 0.5, 0.5, 0.4086], ["C", 0.6667, 0.8333, 0.4086], ["C", 0.5, 1.0, 0.4086], ["C", 0.6667, 0.3333, 0.4086], ["C", 0.8333, 0.6667, 0.4086], ["C", 0.8333, 0.1667, 0.4086], ["Si", 1.0, 0.5, 0.3683], ["Si", 0.1667, 0.8333, 0.3683], ["Si", 0.0, 0.0, 0.3683], ["Si", 0.1667, 0.3333, 0.3683], ["Si", 0.3333, 0.6667, 0.3683], ["Si", 0.3333, 0.1667, 0.3683], ["Si", 0.5, 0.5, 0.3683], ["Si", 0.6667, 0.8333, 0.3683], ["Si", 0.5, 1.0, 0.3683], ["Si", 0.6667, 0.3333, 0.3683], ["Si", 0.8333, 0.6667, 0.3683], ["Si", 0.8333, 0.1667, 0.3683], ["C", 0.1667, 0.6667, 0.3549], ["C", 0.3333, 0.0, 0.3549], ["C", 0.1667, 0.1667, 0.3549], ["C", 0.3333, 0.5, 0.3549], ["C", 0.5, 0.8333, 0.3549], ["C", 0.5, 0.3333, 0.3549], ["C", 0.6667, 0.6667, 0.3549], ["C", 0.8333, 0.0, 0.3549], ["C", 0.6667, 0.1667, 0.3549], ["C", 0.8333, 0.5, 0.3549], ["C", 0.0, 0.8333, 0.3549], ["C", 0.0, 0.3333, 0.3549], ["H", 0.1667, 0.6667, 0.3322], ["H", 0.3333, 0.0, 0.3322], ["H", 0.1667, 0.1667, 0.3322], ["H", 0.3333, 0.5, 0.3322], ["H", 0.5, 0.8333, 0.3322], ["H", 0.5, 0.3333, 0.3322], ["H", 0.6667, 0.6667, 0.3322], ["H", 0.8333, 0.0, 0.3322], ["H", 0.6667, 0.1667, 0.3322], ["H", 0.8333, 0.5, 0.3322], ["H", 0.0, 0.8333, 0.3322], ["H", 0.0, 0.3333, 0.3322], ["Si", 0.003, 0.4986, 0.0018], ["Si", 0.1665, 0.8334, 0.9994], ["Si", 0.0047, 0.0016, 0.9979], ["Si", 0.1679, 0.3324, 0.003], ["Si", 0.3342, 0.6676, 0.0004], ["Si", 0.3342, 0.1663, 0.9994], ["Si", 0.4995, 0.5017, 0.0003], ["Si", 0.6653, 0.8326, 0.0003], ["Si", 0.4994, 0.9983, 0.0005], ["Si", 0.6668, 0.3347, 0.9994], ["Si", 0.8308, 0.6682, 0.9989], ["Si", 0.8364, 0.1677, 0.0016], ["C", 0.1663, 0.6668, 0.0134], ["C", 0.3334, 0.9998, 0.0134], ["C", 0.1682, 0.1664, 0.0136], ["C", 0.333, 0.5004, 0.0138], ["C", 0.5007, 0.8336, 0.0141], ["C", 0.5015, 0.334, 0.0126], ["C", 0.6667, 0.6672, 0.0141], ["C", 0.8356, 0.0003, 0.0122], ["C", 0.668, 0.168, 0.0123], ["C", 0.8347, 0.5008, 0.0119], ["C", 0.9997, 0.8332, 0.0122], ["C", 0.0007, 0.3329, 0.0155], ["Si", 0.1665, 0.667, 0.0535], ["Si", 0.3329, 0.9997, 0.0532], ["Si", 0.1668, 0.1659, 0.0535], ["Si", 0.3336, 0.5004, 0.0537], ["Si", 0.4999, 0.833, 0.0536], ["Si", 0.5003, 0.3333, 0.0531], ["Si", 0.6668, 0.6668, 0.0535], ["Si", 0.834, 0.9997, 0.053], ["Si", 0.6665, 0.1668, 0.0533], ["Si", 0.8334, 0.5005, 0.0531], ["Si", 0.9998, 0.8334, 0.0528], ["Si", 0.0, 0.3332, 0.0547], ["C", 0.1667, 0.5, 0.0668], ["C", 0.3333, 0.8333, 0.0668], ["C", 0.1667, 1.0, 0.0668], ["C", 0.3333, 0.3333, 0.0668], ["C", 0.5, 0.6667, 0.0668], ["C", 0.5, 0.1667, 0.0668], ["C", 0.6667, 0.5, 0.0668], ["C", 0.8333, 0.8333, 0.0668], ["C", 0.6667, 1.0, 0.0668], ["C", 0.8333, 0.3333, 0.0668], ["C", 0.0, 0.6667, 0.0668], ["C", 0.0, 0.1667, 0.0668], ["Si", 0.1667, 0.5, 0.107], ["Si", 0.3333, 0.8333, 0.107], ["Si", 0.1667, 1.0, 0.107], ["Si", 0.3333, 0.3333, 0.107], ["Si", 0.5, 0.6667, 0.107], ["Si", 0.5, 0.1667, 0.107], ["Si", 0.6667, 0.5, 0.107], ["Si", 0.8333, 0.8333, 0.107], ["Si", 0.6667, 1.0, 0.107], ["Si", 0.8333, 0.3333, 0.107], ["Si", 0.0, 0.6667, 0.107], ["Si", 0.0, 0.1667, 0.107], ["C", 0.1667, 0.6667, 0.1204], ["C", 0.3333, 0.0, 0.1204], ["C", 0.1667, 0.1667, 0.1204], ["C", 0.3333, 0.5, 0.1204], ["C", 0.5, 0.8333, 0.1204], ["C", 0.5, 0.3333, 0.1204], ["C", 0.6667, 0.6667, 0.1204], ["C", 0.8333, 0.0, 0.1204], ["C", 0.6667, 0.1667, 0.1204], ["C", 0.8333, 0.5, 0.1204], ["C", 0.0, 0.8333, 0.1204], ["C", 0.0, 0.3333, 0.1204], ["Si", 0.1667, 0.6667, 0.1605], ["Si", 0.3333, 0.0, 0.1605], ["Si", 0.1667, 0.1667, 0.1605], ["Si", 0.3333, 0.5, 0.1605], ["Si", 0.5, 0.8333, 0.1605], ["Si", 0.5, 0.3333, 0.1605], ["Si", 0.6667, 0.6667, 0.1605], ["Si", 0.8333, 0.0, 0.1605], ["Si", 0.6667, 0.1667, 0.1605], ["Si", 0.8333, 0.5, 0.1605], ["Si", 0.0, 0.8333, 0.1605], ["Si", 0.0, 0.3333, 0.1605], ["C", 1.0, 0.5, 0.1738], ["C", 0.1667, 0.8333, 0.1738], ["C", 0.0, 0.0, 0.1738], ["C", 0.1667, 0.3333, 0.1738], ["C", 0.3333, 0.6667, 0.1738], ["C", 0.3333, 0.1667, 0.1738], ["C", 0.5, 0.5, 0.1738], ["C", 0.6667, 0.8333, 0.1738], ["C", 0.5, 1.0, 0.1738], ["C", 0.6667, 0.3333, 0.1738], ["C", 0.8333, 0.6667, 0.1738], ["C", 0.8333, 0.1667, 0.1738], ["Si", 1.0, 0.5, 0.214], ["Si", 0.1667, 0.8333, 0.214], ["Si", 0.0, 0.0, 0.214], ["Si", 0.1667, 0.3333, 0.214], ["Si", 0.3333, 0.6667, 0.214], ["Si", 0.3333, 0.1667, 0.214], ["Si", 0.5, 0.5, 0.214], ["Si", 0.6667, 0.8333, 0.214], ["Si", 0.5, 1.0, 0.214], ["Si", 0.6667, 0.3333, 0.214], ["Si", 0.8333, 0.6667, 0.214], ["Si", 0.8333, 0.1667, 0.214], ["C", 0.1667, 0.6667, 0.2274], ["C", 0.3333, 0.0, 0.2274], ["C", 0.1667, 0.1667, 0.2274], ["C", 0.3333, 0.5, 0.2274], ["C", 0.5, 0.8333, 0.2274], ["C", 0.5, 0.3333, 0.2274], ["C", 0.6667, 0.6667, 0.2274], ["C", 0.8333, 0.0, 0.2274], ["C", 0.6667, 0.1667, 0.2274], ["C", 0.8333, 0.5, 0.2274], ["C", 0.0, 0.8333, 0.2274], ["C", 0.0, 0.3333, 0.2274], ["H", 0.1667, 0.6667, 0.2502], ["H", 0.3333, 0.0, 0.2502], ["H", 0.1667, 0.1667, 0.2502], ["H", 0.3333, 0.5, 0.2502], ["H", 0.5, 0.8333, 0.2502], ["H", 0.5, 0.3333, 0.2502], ["H", 0.6667, 0.6667, 0.2502], ["H", 0.8333, 0.0, 0.2502], ["H", 0.6667, 0.1667, 0.2502], ["H", 0.8333, 0.5, 0.2502], ["H", 0.0, 0.8333, 0.2502], ["H", 0.0, 0.3333, 0.2502], ["O", 0.5957, 0.6445, 0.7594], ["Zr", 0.7352, 0.6353, 0.839], ["O", 0.773, 0.8837, 0.7802], ["O", 0.3566, 0.1599, 0.6173], ["Zr", 0.4706, 0.0636, 0.8841], ["O", 0.0123, 0.4697, 0.9661], ["O", 0.4988, 0.5138, 0.9662], ["P", 0.0445, 0.6445, 0.8413], ["O", 0.9921, 0.8263, 0.661], ["O", 0.5599, 0.4632, 0.668], ["O", 0.3539, 0.8235, 0.8131], ["O", 0.5506, 0.8205, 0.7228], ["P", 0.8799, 0.9051, 0.8878], ["O", 0.4607, 0.5971, 0.9088], ["Zr", 0.4144, 0.6212, 0.7375], ["O", 0.3034, 0.0326, 0.805], ["O", 0.4069, 0.5787, 0.6586], ["Zr", 0.1838, 0.0626, 0.9335], ["O", 0.1267, 0.5704, 0.831], ["O", 0.181, 0.3585, 0.6178], ["O", 0.581, 0.6975, 0.8126], ["O", 0.0237, 0.0118, 0.9636], ["Zr", 0.924, 0.0421, 0.7569], ["Zr", 0.0131, 0.4996, 0.9009], ["O", 0.4944, 0.9894, 0.9659], ["O", 0.025, 0.9503, 0.9013], ["O", 0.2385, 0.6231, 0.9089], ["P", 0.2839, 0.9142, 0.8233], ["O", 0.6278, 0.2914, 0.6185], ["O", 0.0951, 0.1743, 0.7831], ["O", 0.3388, 0.6117, 0.7753], ["P", 0.6807, 0.3555, 0.9312], ["O", 0.9424, 0.0924, 0.6675], ["O", 0.5642, 0.5149, 0.859], ["O", 0.2555, 0.3966, 0.8158], ["O", 0.4777, 0.1376, 0.6611], ["Zr", 0.1911, 0.5252, 0.642], ["O", 0.8815, 0.5624, 0.8353], ["O", 0.8384, 0.4653, 0.9231], ["O", 0.1095, 0.2023, 0.7257], ["O", 0.8532, 0.415, 0.7681], ["P", 0.0107, 0.3292, 0.9552], ["O", 0.6274, 0.0702, 0.8605], ["O", 0.4533, 0.4766, 0.7146], ["O", 0.8636, 0.035, 0.8793], ["O", 0.8698, 0.3414, 0.7059], ["O", 0.6806, 0.7255, 0.6574], ["P", 0.1647, 0.0894, 0.7221], ["P", 0.4891, 0.1528, 0.6296], ["O", 0.2836, 0.8683, 0.706], ["P", 0.1072, 0.2818, 0.8061], ["O", 0.923, 0.3591, 0.8723], ["P", 0.8727, 0.3033, 0.7851], ["Zr", 0.6525, 0.6703, 0.9421], ["O", 0.8174, 0.1285, 0.6179], ["O", 0.532, 0.5231, 0.619], ["O", 0.3821, 0.6562, 0.863], ["O", 0.0332, 0.9559, 0.7356], ["Zr", 0.4065, 0.0879, 0.7039], ["O", 0.6712, 0.3377, 0.9638], ["P", 0.6411, 0.9706, 0.7097], ["P", 0.3917, 0.68, 0.8948], ["O", 0.1376, 0.3986, 0.6766], ["Zr", 0.8509, 0.4807, 0.7264], ["O", 0.137, 0.8422, 0.6159], ["P", 0.5448, 0.5865, 0.6499], ["P", 0.6767, 0.7191, 0.7858], ["O", 0.9746, 0.9545, 0.6168], ["Zr", 0.3403, 0.6306, 0.8171], ["O", 0.7734, 0.659, 0.7953], ["O", 0.1448, 0.3285, 0.9674], ["O", 0.8643, 0.6866, 0.616], ["O", 0.3206, 0.9425, 0.855], ["O", 0.6599, 0.8249, 0.9657], ["O", 0.5786, 0.0662, 0.7186], ["O", 0.6516, 0.8353, 0.6133], ["O", 0.8684, 0.1967, 0.9661], ["O", 0.2499, 0.6244, 0.7176], ["O", 0.3285, 0.1624, 0.9652], ["Zr", 0.9884, 0.2414, 0.6947], ["O", 0.6411, 0.9637, 0.6772], ["O", 0.1753, 0.8343, 0.9644], ["O", 0.0087, 0.1941, 0.8302], ["O", 0.758, 0.8003, 0.9074], ["O", 0.3115, 0.9809, 0.9165], ["O", 0.2567, 0.2446, 0.9114], ["O", 0.491, 0.0194, 0.6164], ["O", 0.7997, 0.0316, 0.7202], ["O", 0.2072, 0.0824, 0.6915], ["O", 0.0374, 0.6554, 0.7174], ["Zr", 0.4359, 0.3808, 0.8917], ["O", 0.7952, 0.2569, 0.8132], ["O", 0.8406, 0.1748, 0.766], ["O", 0.1089, 0.7929, 0.825], ["O", 0.4695, 0.8408, 0.9044], ["O", 0.0604, 0.6678, 0.8736], ["O", 0.8101, 0.6646, 0.9644], ["O", 0.6247, 0.2117, 0.9168], ["O", 0.0185, 0.5024, 0.6182], ["O", 0.0427, 0.3744, 0.7908], ["O", 0.5981, 0.4353, 0.9218], ["P", 0.995, 0.8242, 0.6303], ["O", 0.1637, 0.6672, 0.6707], ["Zr", 0.344, 0.8402, 0.9423], ["Zr", 0.8303, 0.1719, 0.8532], ["Zr", 0.7718, 0.9582, 0.6454], ["O", 0.3311, 0.6779, 0.9661], ["O", 0.8604, 0.818, 0.8596], ["O", 0.305, 0.1267, 0.7382], ["O", 0.5589, 0.3112, 0.7085], ["P", 0.1841, 0.7047, 0.7017], ["O", 0.7257, 0.567, 0.7114], ["P", 0.5724, 0.4572, 0.7014], ["O", 0.3311, 0.6825, 0.6154], ["O", 0.4644, 0.2361, 0.8737], ["O", 0.0171, 0.331, 0.9236]]}, "definitions": "The barrier for holes is the channel's valence edge less the insulator's, and that for electrons is the insulator's conduction edge less the channel's. By our own rule, the glass's valence edge passes over one filled level for every 20 anions, which in oxides usually puts it 0.2 to 0.7 eV under the highest, and with nitrogen can put it further. Its conduction edge passes over up to as many empty levels that are spread over fewer than ten atoms.", "run_times": ["r²SCAN and HSE06 on the channel's crystal (8 atoms): 8 s on 16 vCPUs (Intel Xeon).", "melt, quench and vibrations of the glass with PET-MAD, 6 runs (104 atoms): 822 to 900 s each on 4 vCPUs (Intel Xeon).", "r²SCAN relaxation of the glass in the DFT code, 6 runs (104 atoms): 122 to 902 s each on 16 vCPUs (AMD EPYC, Intel Xeon).", "levels of the glass in the DFT code, once with HSE06 and twice with dielectric-dependent PBE0, 6 runs (104 atoms): 188 to 591 s each on 16 vCPUs (AMD EPYC, Intel Xeon).", "melt and quench of the insulator on the channel with PET-MAD, 10 runs (284 atoms): 735 to 1,590 s each on 16 vCPUs (AMD EPYC, Intel Xeon).", "r²SCAN relaxation of the stack in the DFT code, 10 runs (380 atoms): 234 to 702 s each on 16 vCPUs (AMD EPYC, Intel Xeon)."]}